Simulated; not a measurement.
{"formula": "C16H12Cl2HgN4O2", "space_group": "P-1", "property": "relaxed structure and formation energy", "method": {"name": "r²SCAN+rVV10", "program": "dft", "known_error": "On molecular and organic crystals with hydrogen in our tests, none with a Hubbard U, it put 14 formation energies 0.1 eV per atom below their measured enthalpies, and made volumes 5% too small, on average. Its competing phases and elements may have used any of our builds. Put on one zero, their energies agreed within 0.13 meV per atom in nine of ten, but about one magnetic run in fifty ended in another state."}, "notes": ["The values with spin–orbit coupling rest on a further run, with no atom moved. All the others leave it out.", "The hull is built from a list of measured and predicted phases of these elements, in the same method. Most of those were relaxed by a learned potential and then loosely by DFT, which in a few left the potential's cell as it was.", "The formation energy leaves out zero-point energy, which matters with so much hydrogen, and in our tests those of compounds rich in N–H bonds lay 0.06 to 0.19 eV per atom below their measured enthalpies.", "The cohesive energy is relative to free atoms, and not to free molecules.", "An organic compound can lie far above the hull and still keep, since its bonds change only over high barriers.", "The groups are judged by their atoms' distances, and leave out bonds to metals.", "A label such as C1 counts that element's sites, in the structure's order.", "Our list of phases has no other structure of this formula, so none was compared.", "In a crystal of molecules, the gap in r²SCAN+rVV10 was typically 35 to 45% narrower than by G₀W₀ in our tests."], "caution": "Some of these results are doubtful; see the notes after them.", "values": {"formation_energy_eV_per_atom": -0.184, "energy_above_hull_meV_per_atom": 230, "cohesive_energy_eV_per_atom": 5.04, "band_gap_eV": 2.16, "gap_is_direct": false, "least_direct_gap_eV": 2.68, "density_g_per_cm3": 2.36, "volume_Å3_per_atom": 10.7, "magnetic_order": "none", "formation_energy_with_spin_orbit_eV_per_atom": -0.184, "band_gap_with_spin_orbit_eV": 2.16, "least_direct_gap_with_spin_orbit_eV": 2.67, "covalent_groups_of_non_metals_per_formula_unit": {"C8H6N2O": 2}, "dimensions_of_bonding": 0, "is_polar": false, "nearest_neighbours_Å": {"N–H": 1.04, "C–H": 1.08, "C–O": 1.25, "C–N": 1.3, "Hg–Cl": 2.37}, "neighbours": {"Hg": "4 Cl (2 at 2.37 and 2 at 3.01 Å, the nearest two 180° apart) and 2 N at 2.81 Å", "C1, C2, C4 and C7": "1 H at 1.08 Å and 2 C at 1.38 to 1.40 Å (C–C–C 119 to 121°)", "C3 and C6": "1 N at 1.37 to 1.38 Å and 2 C at 1.40 to 1.41 Å", "C5": "1 H at 1.09 Å, 1 N at 1.30 Å and 1 C at 1.46 Å (N–C–C 124°)", "C8": "1 O at 1.25 Å, 1 N at 1.36 Å and 1 C at 1.46 Å", "O": "1 C at 1.25 Å", "N1": "2 C at 1.30 and 1.38 Å (119° apart) and 1 Hg at 2.81 Å", "N2": "1 H at 1.04 Å and 2 C at 1.36 and 1.37 Å (C–N–C 123°)", "H1, H2, H3, H4 and H5": "1 C at 1.08 to 1.09 Å", "H6": "1 N at 1.04 Å, facing 1 O at 1.73 Å (N–H···O 179°)", "Cl": "2 Hg at 2.37 and 3.01 Å (90° apart)"}, "shortest_distances_of_other_pairs_Å": {"Hg–Hg": 3.82}, "lowest_mixture_of_other_formulas": [{"formula": "C", "share_of_atoms": 0.412}, {"formula": "NH4Cl", "space_group": "P-43m", "share_of_atoms": 0.324, "formation_energy_eV_per_atom": -0.706, "structure_is_from": "the Materials Project"}, {"formula": "NH4HCO3", "space_group": "Pccn", "share_of_atoms": 0.135, "formation_energy_eV_per_atom": -0.965, "structure_is_from": "the Materials Project"}, {"formula": "NH4CH2O2N", "space_group": "Ibam", "share_of_atoms": 0.074, "formation_energy_eV_per_atom": -0.731, "structure_is_from": "the Materials Project"}, {"formula": "N2", "space_group": "P4_2/mnm", "share_of_atoms": 0.027, "formation_energy_eV_per_atom": -0.047, "structure_is_from": "the Materials Project"}, {"formula": "Hg", "share_of_atoms": 0.027}], "energy_above_that_mixture_meV_per_atom": 230}, "measured": ["Measured at 85 K: a = 3.775 Å, b = 8.650 Å, c = 12.960 Å, α = 94.21°, β = 92.22° and γ = 98.57° (King and McNeil, Chemical Communications, 2010; COD 7105587). The relaxed volume is 5.0% smaller. In the measured cell, the relaxed fractional coordinates put the farthest atom 0.65 Å from its measured place.", "Measured: volume 11.27 Å³/atom (85 K, diffraction)."], "structure": {"cell": {"a": 3.819, "b": 7.923, "c": 13.275, "alpha": 94.04, "beta": 92.89, "gamma": 98.09}, "sites": [["Hg", "1a", 0, 0, 0], ["C", "2i", 0.1228, 0.5167, 0.2327], ["C", "2i", 0.0763, 0.6661, 0.1898], ["C", "2i", 0.0576, 0.2036, 0.7537], ["C", "2i", -0.0389, 0.5054, 0.6671], ["C", "2i", 0.2406, 0.9383, 0.7429], ["C", "2i", 0.146, 0.2288, 0.6532], ["C", "2i", 0.0956, 0.3799, 0.6099], ["C", "2i", 0.3497, 0.9557, 0.6401], ["O", "2i", 0.494, 0.8458, 0.5924], ["N", "2i", 0.1052, 0.0541, 0.7958], ["N", "2i", 0.2856, 0.1021, 0.5999], ["H", "2i", -0.0816, 0.6228, 0.6344], ["H", "2i", 0.2291, 0.4173, 0.1889], ["H", "2i", 0.1431, 0.6855, 0.1128], ["H", "2i", 0.2836, 0.8219, 0.7771], ["H", "2i", 0.1687, 0.3968, 0.5331], ["H", "2i", 0.3651, 0.1218, 0.5272], ["Cl", "2i", 0.4575, 0.2335, 0.0389]], "relaxed_in": "r²SCAN+rVV10", "before_relaxation": {"source": "a measured one from the Crystallography Open Database", "space_group": "P-1", "cell": {"a": 3.775, "b": 8.65, "c": 12.96, "alpha": 94.21, "beta": 92.22, "gamma": 98.57}, "sites": [["Hg", "1a", 0, 0, 0], ["C", "2i", 0.0398, 0.5188, 0.2258], ["C", "2i", 0.0467, 0.6606, 0.1846], ["C", "2i", 0.0602, 0.2133, 0.7564], ["C", "2i", 0.0676, 0.4993, 0.6729], ["C", "2i", 0.1565, 0.9544, 0.7419], ["C", "2i", 0.1684, 0.2328, 0.6555], ["C", "2i", 0.1713, 0.3781, 0.613], ["C", "2i", 0.2874, 0.9667, 0.6372], ["O", "2i", 0.4013, 0.8561, 0.5886], ["N", "2i", 0.0544, 0.0687, 0.798], ["N", "2i", 0.279, 0.1073, 0.5986], ["H", "2i", 0.0686, 0.598, 0.645], ["H", "2i", 0.1079, 0.4327, 0.1857], ["H", "2i", 0.1234, 0.6734, 0.1164], ["H", "2i", 0.1459, 0.856, 0.7706], ["H", "2i", 0.2434, 0.3919, 0.5444], ["H", "2i", 0.3459, 0.1199, 0.535], ["Cl", "2i", 0.4468, 0.2127, 0.0503]]}}, "notes_on_the_results": {"notes": ["DFT reaches this structure both by itself and after a learned potential has taken the relaxation's first steps. No distortion of lower symmetry was looked for, except any that an order of spins or orbitals brings, so the crystal may be unstable against one.", "The crystal's relaxation moved far from the starting structure.", "Its volume ends 5% smaller and its cell's b ends 8% shorter than in the measured structure from which it began. The calculation leaves out thermal and zero-point expansion.", "Through its 2 N and 4 Cl, Hg shares edges with 2 Hg. That count leaves out C and O.", "The strongest bonds, judged by their lengths, form separate C₈H₆ON₂ and HgCl₂ groups, and the shortest contact between those is O–H at 1.73 Å. That joins two of one kind of part, and not parts of different kinds. Between atoms other than H it is O–N at 2.77 Å.", "The formation energy is relative to solid Hg, graphite, O₂ molecules, N₂ molecules, H₂ molecules and Cl₂ molecules.", "No moments survive from a start with parallel spins.", "The band gap is indirect, from the zone-boundary point k = (0.5, 0, −0.5) to Γ. The least direct gap lies at the zone-boundary point k = (0, 0, 0.5). Here k is in the reciprocal axes of the conventional cell."]}, "run_times": {"relaxation_and_ground_state": ["The learned potential PET-MAD, first guess at the structure, which DFT may not use (37 atoms): 39 s on 4 vCPUs (AMD EPYC).", "r²SCAN+rVV10 single point, 3 runs (37 atoms): from 6 s (16 k-points) to 13 s (20 k-points, spin-polarised) on 16 vCPUs (AMD EPYC), summing to 31 s.", "r²SCAN+rVV10 relaxation, 6 runs (37 atoms): from 7 s (24 k-points, 2 steps) to 43 s (24 k-points, 19 steps) on 16 vCPUs (AMD EPYC), summing to 2.2 min.", "r²SCAN+rVV10 single point with band energies, 3 runs (37 atoms, 24 k-points): from 8 s (bands at 51 k-points) to 21 s (bands at 140 k-points) on 16 vCPUs, summing to 38 s.", "r²SCAN+rVV10+SOC single point with band energies (37 atoms, 16 k-points, bands at 12 k-points): 18 s on 16 vCPUs (AMD EPYC).", "Together these used 61 vCPU-minutes."]}}